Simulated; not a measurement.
{"material": "monolayer Bi₂Te₃ on Pd(100)", "family": "contacts to monolayer semiconductors", "design": {"channel": "Bi2Te3", "contact": "Pd", "face": "(100)"}, "system": "monolayer Bi₂Te₃ on Pd(100)", "channel": "Bi₂Te₃", "contact": "Pd", "contact_structure": "fcc", "contact_face": "(100)", "method": "One unstrained sheet on a slab of the contact, relaxed in r²SCAN+rVV10 by our DFT code, with 0.1 eV of Gaussian smearing, from a structure that the learned potential PET-MAD had chosen and relaxed. The Fermi level and the electrostatic potential are from r²SCAN+rVV10 single points in our DFT code. The work of separation is from r²SCAN+rVV10 single points on the whole and its two parts, in our DFT code. The free sheet's HSE06 band edges, from our DFT code, with spin–orbit shifts from HSE06 runs with and without the coupling in our DFT code, are placed by the electrostatic potential at the sheet's innermost atoms. The values are the cells' weighted mean. The check against measurements used spin–orbit shifts from r²SCAN+rVV10 in VASP, and wasn't repeated with the shifts that are used here.", "check_against_measurements": {"summary": "Against published spectra of 18 monolayers on clean conductors (such as those of Bruix et al.), hole barriers were 0.20 eV off (root mean square, and 0.64 at worst), and the change from one channel to another 0.13 eV off, while three monolayer transistors' electron barriers (Xing et al. and Liu et al.) were 0.16 to 0.63 eV under the calculated ones. The change from one contact to another is much less sure: in those spectra it was 0.23 eV off, no better than predicting no change (0.20), and in devices, mostly of thicker flakes that were calculated as one sheet, it was 0.34 eV off against 0.42, a gain that rests on one laboratory's series, with only 5 of 14 large calculated changes measured at half their size or more. One more measured contact gave no result, as its relaxation didn't settle. A later comparison, with one spectrum each of MoSSe, WSSe, PtTe₂, phosphorene, arsenene and PbI₂ (such as that of Sakano et al.), was worse: their hole barriers were 0.38 eV off (0.73 for phosphorene), and a change of channel 0.41 eV, against 0.73 for predicting none. Beyond those, only the dichalcogenides of Mo and W, PtSe₂, InSe and GaSe were compared. The other properties, the metallic compounds and most of the other contacts weren't.", "properties": {"electron barrier": {"bar": "missed, with an error of 0.23 eV in a change of contact in spectra, against 0.20 for predicting no change, though it met the bar in devices and, over all the spectra, for a change of channel", "least_change_taken_as_resolved": "0.45 eV"}, "hole barrier": {"bar": "missed, with an error of 0.23 eV in a change of contact in spectra, against 0.20 for predicting no change, though it met the bar in devices and, over all the spectra, for a change of channel", "least_change_taken_as_resolved": "0.45 eV"}}, "failed": {"a barrier's change between two contacts, against spectra": "an error in a change of 0.23 eV, against a bar of 0.40 and 0.20 for predicting no change, though it beat that against devices"}}, "limits": "This is an ideal, clean and static contact to an undoped sheet, unlike a metal that is evaporated straight onto one. The free sheet's edges are moved rigidly, which leaves out the contact's screening of the gap and the mixing of their states. Barriers read from transistors can be far lower. Only pure Fe, Co and Ni have spin, and no charge density wave is looked for, though a contact's free top layer can relax into one. The sheet can shift one thin slab's work function by up to about 0.3 eV.", "caution": "Some of these results are doubtful; see the notes after them.", "definitions": "The electron barrier is the sheet's conduction edge less the Fermi level, and the hole barrier the Fermi level less its valence edge. The spacing is between the two facing planes of atoms. The work of separation parts the two without letting either relax.", "free_sheet": {"structure": "quintuple layer", "lattice_A": [4.372, 4.372], "ionisation_energy_eV": 5.577, "electron_affinity_eV": 5.139}, "values": {"electron_barrier_eV": -0.557, "hole_barrier_eV": 0.995, "work_function_of_slab_underside_eV": 5.151, "vacuum_level_change_on_adding_sheet_eV": -0.432, "rigid_work_of_separation_J_per_m2": 2.901, "spacing_between_outer_planes_A": 1.941}, "cells": [{"contact_thickness": "5 planes", "contact_strains": [0.0303, -0.0086], "area_A2": 115.88, "weight": 0.5, "values": {"electron_barrier_eV": -0.54, "hole_barrier_eV": 0.977, "work_function_of_slab_underside_eV": 5.15, "vacuum_level_change_on_adding_sheet_eV": -0.429, "rigid_work_of_separation_J_per_m2": 2.809, "spacing_between_outer_planes_A": 1.947}, "largest_force_eV_per_A": 0.088, "structure_from_learned_potential": {"cell_A": [[-2.186, 11.359, 0.0], [-8.744, -7.573, 0.0], [0.0, 0.0, 31.584]], "symbols": ["Bi", "Bi", "Te", "Te", "Te", "Bi", "Bi", "Te", "Te", "Te", "Bi", "Bi", "Te", "Te", "Te", "Bi", "Bi", "Te", "Te", "Te", "Bi", "Bi", "Te", "Te", "Te", "Bi", "Bi", "Te", "Te", "Te", "Bi", "Bi", "Te", "Te", "Te", "Pd", "Pd", "Pd", "Pd", "Pd", "Pd", "Pd", "Pd", "Pd", "Pd", "Pd", "Pd", "Pd", "Pd", "Pd", "Pd", "Pd", "Pd", "Pd", "Pd", "Pd", "Pd", "Pd", "Pd", "Pd", "Pd", "Pd", "Pd", "Pd", "Pd", "Pd", "Pd", "Pd", "Pd", "Pd", "Pd", "Pd", "Pd", "Pd", "Pd", "Pd", "Pd", "Pd", "Pd", "Pd", "Pd", "Pd", "Pd", "Pd", "Pd", "Pd", "Pd", "Pd", "Pd", "Pd", "Pd", "Pd", "Pd", "Pd", "Pd", "Pd", "Pd", "Pd", "Pd", "Pd", "Pd", "Pd", "Pd", "Pd", "Pd", "Pd", "Pd", "Pd", "Pd", "Pd"], "positions_A": [[-14.282, -0.762, 22.782], [-14.441, 1.783, 18.926], [-12.164, 0.534, 20.689], [-14.043, -0.568, 17.14], [-14.388, 1.656, 24.49], [-16.65, 2.874, 22.737], [-16.299, 5.313, 18.919], [-14.305, 4.218, 21.01], [-16.734, 2.558, 16.587], [-16.504, 5.392, 24.554], [-12.028, 2.938, 22.83], [-12.065, 5.3, 18.956], [-9.897, 4.142, 20.791], [-12.972, 3.449, 16.469], [-12.163, 5.499, 24.552], [-14.4, 6.785, 22.85], [-14.318, 9.232, 18.888], [-12.115, 7.921, 20.789], [-14.268, 6.717, 17.072], [-14.397, 9.345, 24.55], [-7.73, 2.944, 22.905], [-7.831, 5.385, 17.16], [-5.624, 4.114, 20.559], [-6.749, 2.571, 16.363], [-7.737, 5.464, 24.567], [-9.954, 6.572, 22.813], [-9.974, 9.355, 18.888], [-7.84, 7.944, 20.586], [-10.43, 6.87, 16.988], [-10.028, 9.224, 24.55], [-12.105, 10.509, 22.836], [-12.515, 13.154, 16.722], [-10.046, 11.841, 20.753], [-12.157, 9.692, 16.466], [-12.073, 13.008, 24.584], [0.013, 0.028, 14.834], [-0.759, 3.802, 14.805], [-2.359, 1.594, 14.763], [-3.93, -0.799, 14.72], [-5.536, -3.109, 14.767], [-7.103, -5.349, 14.823], [-1.462, 7.626, 14.653], [-3.136, 5.302, 14.764], [-4.677, 3.041, 14.796], [-6.257, 0.678, 14.726], [-7.863, -1.536, 14.802], [-3.782, 9.002, 14.866], [-5.403, 6.807, 14.66], [-6.967, 4.6, 14.734], [-8.637, 2.292, 14.694], [-8.963, 4.165, 12.77], [-7.505, -3.408, 12.77], [-0.364, 1.893, 12.77], [-1.967, -0.379, 12.77], [-3.57, -2.65, 12.77], [-7.36, 6.437, 12.77], [-8.234, 0.379, 12.77], [-1.093, 5.68, 12.77], [-2.696, 3.408, 12.77], [-4.299, 1.136, 12.77], [-5.902, -1.136, 12.77], [-10.566, 1.893, 12.77], [-3.425, 7.194, 12.77], [-5.028, 4.922, 12.77], [-6.631, 2.65, 12.77], [-6.995, 4.544, 10.833], [-5.538, -3.029, 10.833], [-7.141, -5.301, 10.833], [0.0, 0.0, 10.833], [-3.789, 9.087, 10.833], [-5.392, 6.815, 10.833], [-6.267, 0.757, 10.833], [-7.87, -1.514, 10.833], [-0.729, 3.786, 10.833], [-2.332, 1.514, 10.833], [-3.935, -0.757, 10.833], [-8.598, 2.272, 10.833], [-1.457, 7.573, 10.833], [-3.06, 5.301, 10.833], [-4.664, 3.029, 10.833], [-5.028, 4.922, 8.906], [-3.57, -2.65, 8.906], [-7.36, 6.437, 8.906], [-8.963, 4.165, 8.906], [-1.822, 9.466, 8.906], [-3.425, 7.194, 8.906], [-4.299, 1.136, 8.906], [-5.902, -1.136, 8.906], [-7.505, -3.408, 8.906], [-0.364, 1.893, 8.906], [-1.967, -0.379, 8.906], [-6.631, 2.65, 8.906], [-8.234, 0.379, 8.906], [-1.093, 5.68, 8.906], [-2.696, 3.408, 8.906], [-3.06, 5.301, 7.0], [-3.789, 9.087, 7.0], [-5.392, 6.815, 7.0], [-6.995, 4.544, 7.0], [-8.598, 2.272, 7.0], [-1.457, 7.573, 7.0], [-2.332, 1.514, 7.0], [-3.935, -0.757, 7.0], [-5.538, -3.029, 7.0], [-7.141, -5.301, 7.0], [0.0, 0.0, 7.0], [-4.664, 3.029, 7.0], [-6.267, 0.757, 7.0], [-7.87, -1.514, 7.0], [-0.729, 3.786, 7.0]]}, "structure_after_dft": {"cell_A": [[-2.186, 11.359, 0.0], [-8.744, -7.573, 0.0], [0.0, 0.0, 31.584]], "symbols": ["Bi", "Bi", "Te", "Te", "Te", "Bi", "Bi", "Te", "Te", "Te", "Bi", "Bi", "Te", "Te", "Te", "Bi", "Bi", "Te", "Te", "Te", "Bi", "Bi", "Te", "Te", "Te", "Bi", "Bi", "Te", "Te", "Te", "Bi", "Bi", "Te", "Te", "Te", "Pd", "Pd", "Pd", "Pd", "Pd", "Pd", "Pd", "Pd", "Pd", "Pd", "Pd", "Pd", "Pd", "Pd", "Pd", "Pd", "Pd", "Pd", "Pd", "Pd", "Pd", "Pd", "Pd", "Pd", "Pd", "Pd", "Pd", "Pd", "Pd", "Pd", "Pd", "Pd", "Pd", "Pd", "Pd", "Pd", "Pd", "Pd", "Pd", "Pd", "Pd", "Pd", "Pd", "Pd", "Pd", "Pd", "Pd", "Pd", "Pd", "Pd", "Pd", "Pd", "Pd", "Pd", "Pd", "Pd", "Pd", "Pd", "Pd", "Pd", "Pd", "Pd", "Pd", "Pd", "Pd", "Pd", "Pd", "Pd", "Pd", "Pd", "Pd", "Pd", "Pd", "Pd", "Pd"], "positions_A": [[-14.249, -0.779, 22.636], [-14.431, 1.438, 18.598], [-12.147, 0.427, 20.581], [-14.917, -1.131, 17.055], [-14.385, 1.646, 24.353], [-16.6, 2.88, 22.652], [-16.316, 5.277, 18.928], [-14.233, 4.073, 20.713], [-16.709, 2.687, 16.684], [-16.477, 5.405, 24.444], [-12.004, 2.895, 22.686], [-11.96, 5.473, 18.871], [-9.882, 4.129, 20.728], [-12.95, 3.416, 16.501], [-12.158, 5.438, 24.394], [-14.408, 6.69, 22.659], [-14.63, 9.267, 18.519], [-12.22, 8.011, 20.616], [-14.229, 6.644, 17.024], [-14.401, 9.224, 24.38], [-7.738, 2.997, 22.874], [-9.05, 4.333, 16.807], [-5.666, 4.097, 20.569], [-6.623, 2.566, 16.291], [-7.783, 5.549, 24.437], [-10.005, 6.587, 22.672], [-9.965, 9.48, 18.97], [-7.834, 7.968, 20.525], [-10.197, 7.11, 16.942], [-9.985, 9.226, 24.409], [-12.127, 10.522, 22.777], [-12.678, 12.818, 16.833], [-10.103, 11.94, 20.701], [-12.164, 9.683, 16.524], [-12.124, 13.002, 24.518], [0.002, 0.027, 14.827], [-0.792, 3.816, 14.847], [-2.344, 1.567, 14.766], [-3.93, -0.8, 14.745], [-5.5, -3.086, 14.84], [-7.154, -5.266, 14.698], [-1.451, 7.557, 14.625], [-3.148, 5.312, 14.789], [-4.642, 3.054, 14.737], [-6.256, 0.664, 14.686], [-7.836, -1.558, 14.819], [-3.756, 9.031, 14.835], [-5.316, 6.878, 14.733], [-6.984, 4.671, 14.822], [-8.663, 2.238, 14.781], [-8.963, 4.165, 12.792], [-7.505, -3.408, 12.792], [-0.364, 1.893, 12.792], [-1.967, -0.379, 12.792], [-3.57, -2.65, 12.792], [-7.36, 6.437, 12.792], [-8.234, 0.379, 12.792], [-1.093, 5.68, 12.792], [-2.696, 3.408, 12.792], [-4.299, 1.136, 12.792], [-5.902, -1.136, 12.792], [-10.566, 1.893, 12.792], [-3.425, 7.194, 12.792], [-5.028, 4.922, 12.792], [-6.631, 2.65, 12.792], [-6.995, 4.544, 10.869], [-5.538, -3.029, 10.869], [-7.141, -5.301, 10.869], [0.0, 0.0, 10.869], [-3.789, 9.087, 10.869], [-5.392, 6.815, 10.869], [-6.267, 0.757, 10.869], [-7.87, -1.514, 10.869], [-0.729, 3.786, 10.869], [-2.332, 1.514, 10.869], [-3.935, -0.757, 10.869], [-8.598, 2.272, 10.869], [-1.457, 7.573, 10.869], [-3.06, 5.301, 10.869], [-4.664, 3.029, 10.869], [-5.028, 4.922, 8.966], [-3.57, -2.65, 8.966], [-7.36, 6.437, 8.966], [-8.963, 4.165, 8.966], [-1.822, 9.466, 8.966], [-3.425, 7.194, 8.966], [-4.299, 1.136, 8.966], [-5.902, -1.136, 8.966], [-7.505, -3.408, 8.966], [-0.364, 1.893, 8.966], [-1.967, -0.379, 8.966], [-6.631, 2.65, 8.966], [-8.234, 0.379, 8.966], [-1.093, 5.68, 8.966], [-2.696, 3.408, 8.966], [-3.06, 5.301, 7.072], [-3.789, 9.087, 7.072], [-5.392, 6.815, 7.072], [-6.995, 4.544, 7.072], [-8.598, 2.272, 7.072], [-1.457, 7.573, 7.072], [-2.332, 1.514, 7.072], [-3.935, -0.757, 7.072], [-5.538, -3.029, 7.072], [-7.141, -5.301, 7.072], [0.0, 0.0, 7.072], [-4.664, 3.029, 7.072], [-6.267, 0.757, 7.072], [-7.87, -1.514, 7.072], [-0.729, 3.786, 7.072]]}}, {"contact_thickness": "6 planes", "contact_strains": [0.0303, -0.0086], "area_A2": 115.88, "weight": 0.5, "values": {"electron_barrier_eV": -0.575, "hole_barrier_eV": 1.013, "work_function_of_slab_underside_eV": 5.152, "vacuum_level_change_on_adding_sheet_eV": -0.436, "rigid_work_of_separation_J_per_m2": 2.993, "spacing_between_outer_planes_A": 1.935}, "largest_force_eV_per_A": 0.026, "structure_from_learned_potential": {"cell_A": [[-2.186, 11.359, 0.0], [-8.744, -7.573, 0.0], [0.0, 0.0, 33.533]], "symbols": ["Bi", "Bi", "Te", "Te", "Te", "Bi", "Bi", "Te", "Te", "Te", "Bi", "Bi", "Te", "Te", "Te", "Bi", "Bi", "Te", "Te", "Te", "Bi", "Bi", "Te", "Te", "Te", "Bi", "Bi", "Te", "Te", "Te", "Bi", "Bi", "Te", "Te", "Te", "Pd", "Pd", "Pd", "Pd", "Pd", "Pd", "Pd", "Pd", "Pd", "Pd", "Pd", "Pd", "Pd", "Pd", "Pd", "Pd", "Pd", "Pd", "Pd", "Pd", "Pd", "Pd", "Pd", "Pd", "Pd", "Pd", "Pd", "Pd", "Pd", "Pd", "Pd", "Pd", "Pd", "Pd", "Pd", "Pd", "Pd", "Pd", "Pd", "Pd", "Pd", "Pd", "Pd", "Pd", "Pd", "Pd", "Pd", "Pd", "Pd", "Pd", "Pd", "Pd", "Pd", "Pd", "Pd", "Pd", "Pd", "Pd", "Pd", "Pd", "Pd", "Pd", "Pd", "Pd", "Pd", "Pd", "Pd", "Pd", "Pd", "Pd", "Pd", "Pd", "Pd", "Pd", "Pd", "Pd", "Pd", "Pd", "Pd", "Pd", "Pd", "Pd", "Pd", "Pd", "Pd", "Pd", "Pd", "Pd", "Pd", "Pd"], "positions_A": [[-14.274, -0.954, 24.78], [-14.385, 1.438, 20.755], [-12.193, 0.343, 22.657], [-12.909, -0.326, 18.756], [-14.4, 1.47, 26.461], [-16.684, 2.638, 24.695], [-16.436, 5.206, 20.871], [-14.412, 3.988, 22.891], [-16.789, 2.607, 18.565], [-16.556, 5.176, 26.512], [-12.083, 2.771, 24.744], [-12.169, 5.103, 20.976], [-9.937, 3.97, 22.75], [-13.007, 3.42, 18.396], [-12.207, 5.305, 26.499], [-14.442, 6.54, 24.806], [-14.276, 8.983, 20.917], [-12.115, 7.714, 22.779], [-14.319, 6.571, 19.04], [-14.386, 9.122, 26.521], [-7.762, 2.691, 24.821], [-7.312, 6.396, 18.619], [-5.659, 3.978, 22.5], [-6.821, 2.693, 18.347], [-7.733, 5.224, 26.515], [-9.939, 6.362, 24.788], [-9.93, 8.976, 20.777], [-7.816, 7.725, 22.598], [-10.472, 6.489, 18.916], [-10.055, 9.026, 26.533], [-12.118, 10.302, 24.814], [-12.398, 13.227, 18.666], [-10.063, 11.572, 22.689], [-12.002, 9.527, 18.337], [-12.125, 12.844, 26.505], [0.011, 0.026, 16.789], [-0.731, 3.725, 16.747], [-2.389, 1.574, 16.696], [-3.966, -0.793, 16.659], [-5.552, -3.067, 16.734], [-7.124, -5.349, 16.658], [-1.429, 7.613, 16.643], [-3.117, 5.309, 16.72], [-4.692, 3.073, 16.755], [-6.254, 0.746, 16.71], [-7.825, -1.515, 16.691], [-3.752, 9.032, 16.742], [-5.445, 6.808, 16.606], [-7.005, 4.586, 16.648], [-8.622, 2.284, 16.587], [-8.963, 4.165, 14.702], [-7.505, -3.408, 14.702], [-0.364, 1.893, 14.702], [-1.967, -0.379, 14.702], [-3.57, -2.65, 14.702], [-7.36, 6.437, 14.702], [-8.234, 0.379, 14.702], [-1.093, 5.68, 14.702], [-2.696, 3.408, 14.702], [-4.299, 1.136, 14.702], [-5.902, -1.136, 14.702], [-10.566, 1.893, 14.702], [-3.425, 7.194, 14.702], [-5.028, 4.922, 14.702], [-6.631, 2.65, 14.702], [-6.995, 4.544, 12.763], [-5.538, -3.029, 12.763], [-7.141, -5.301, 12.763], [0.0, 0.0, 12.763], [-3.789, 9.087, 12.763], [-5.392, 6.815, 12.763], [-6.267, 0.757, 12.763], [-7.87, -1.514, 12.763], [-0.729, 3.786, 12.763], [-2.332, 1.514, 12.763], [-3.935, -0.757, 12.763], [-8.598, 2.272, 12.763], [-1.457, 7.573, 12.763], [-3.06, 5.301, 12.763], [-4.664, 3.029, 12.763], [-5.028, 4.922, 10.831], [-3.57, -2.65, 10.831], [-7.36, 6.437, 10.831], [-8.963, 4.165, 10.831], [-1.822, 9.466, 10.831], [-3.425, 7.194, 10.831], [-4.299, 1.136, 10.831], [-5.902, -1.136, 10.831], [-7.505, -3.408, 10.831], [-0.364, 1.893, 10.831], [-1.967, -0.379, 10.831], [-6.631, 2.65, 10.831], [-8.234, 0.379, 10.831], [-1.093, 5.68, 10.831], [-2.696, 3.408, 10.831], [-3.06, 5.301, 8.906], [-3.789, 9.087, 8.906], [-5.392, 6.815, 8.906], [-6.995, 4.544, 8.906], [-8.598, 2.272, 8.906], [-1.457, 7.573, 8.906], [-2.332, 1.514, 8.906], [-3.935, -0.757, 8.906], [-5.538, -3.029, 8.906], [-7.141, -5.301, 8.906], [0.0, 0.0, 8.906], [-4.664, 3.029, 8.906], [-6.267, 0.757, 8.906], [-7.87, -1.514, 8.906], [-0.729, 3.786, 8.906], [-1.093, 5.68, 7.0], [-1.822, 9.466, 7.0], [-3.425, 7.194, 7.0], [-5.028, 4.922, 7.0], [-6.631, 2.65, 7.0], [-8.234, 0.379, 7.0], [-0.364, 1.893, 7.0], [-1.967, -0.379, 7.0], [-3.57, -2.65, 7.0], [-7.36, 6.437, 7.0], [-8.963, 4.165, 7.0], [-2.696, 3.408, 7.0], [-4.299, 1.136, 7.0], [-5.902, -1.136, 7.0], [-7.505, -3.408, 7.0]]}, "structure_after_dft": {"cell_A": [[-2.186, 11.359, 0.0], [-8.744, -7.573, 0.0], [0.0, 0.0, 33.533]], "symbols": ["Bi", "Bi", "Te", "Te", "Te", "Bi", "Bi", "Te", "Te", "Te", "Bi", "Bi", "Te", "Te", "Te", "Bi", "Bi", "Te", "Te", "Te", "Bi", "Bi", "Te", "Te", "Te", "Bi", "Bi", "Te", "Te", "Te", "Bi", "Bi", "Te", "Te", "Te", "Pd", "Pd", "Pd", "Pd", "Pd", "Pd", "Pd", "Pd", "Pd", "Pd", "Pd", "Pd", "Pd", "Pd", "Pd", "Pd", "Pd", "Pd", "Pd", "Pd", "Pd", "Pd", "Pd", "Pd", "Pd", "Pd", "Pd", "Pd", "Pd", "Pd", "Pd", "Pd", "Pd", "Pd", "Pd", "Pd", "Pd", "Pd", "Pd", "Pd", "Pd", "Pd", "Pd", "Pd", "Pd", "Pd", "Pd", "Pd", "Pd", "Pd", "Pd", "Pd", "Pd", "Pd", "Pd", "Pd", "Pd", "Pd", "Pd", "Pd", "Pd", "Pd", "Pd", "Pd", "Pd", "Pd", "Pd", "Pd", "Pd", "Pd", "Pd", "Pd", "Pd", "Pd", "Pd", "Pd", "Pd", "Pd", "Pd", "Pd", "Pd", "Pd", "Pd", "Pd", "Pd", "Pd", "Pd", "Pd", "Pd", "Pd"], "positions_A": [[-14.299, -0.976, 24.683], [-14.463, 1.384, 20.531], [-12.245, 0.276, 22.618], [-12.773, -0.386, 18.672], [-14.445, 1.439, 26.358], [-16.72, 2.6, 24.595], [-16.395, 5.163, 20.816], [-14.411, 3.881, 22.733], [-16.753, 2.606, 18.6], [-16.577, 5.149, 26.421], [-12.092, 2.719, 24.69], [-12.159, 5.124, 20.917], [-9.962, 3.906, 22.678], [-12.991, 3.408, 18.423], [-12.253, 5.253, 26.394], [-14.463, 6.468, 24.713], [-14.397, 8.965, 20.949], [-12.158, 7.723, 22.735], [-14.292, 6.585, 19.008], [-14.406, 9.022, 26.396], [-7.822, 2.665, 24.818], [-7.268, 6.404, 18.596], [-5.763, 3.929, 22.452], [-6.826, 2.718, 18.318], [-7.786, 5.204, 26.432], [-9.961, 6.335, 24.676], [-9.911, 8.999, 20.788], [-7.842, 7.664, 22.579], [-10.414, 6.511, 18.906], [-10.078, 8.988, 26.4], [-12.181, 10.287, 24.721], [-12.39, 13.237, 18.652], [-10.107, 11.582, 22.59], [-11.951, 9.516, 18.328], [-12.196, 12.801, 26.479], [0.01, 0.035, 16.756], [-0.712, 3.734, 16.735], [-2.374, 1.566, 16.687], [-3.958, -0.78, 16.651], [-5.547, -3.044, 16.712], [-7.107, -5.338, 16.635], [-1.422, 7.605, 16.636], [-3.103, 5.304, 16.72], [-4.691, 3.058, 16.726], [-6.251, 0.748, 16.695], [-7.809, -1.502, 16.671], [-3.748, 9.063, 16.695], [-5.438, 6.818, 16.59], [-6.999, 4.588, 16.609], [-8.62, 2.279, 16.57], [-8.963, 4.165, 14.697], [-7.505, -3.408, 14.697], [-0.364, 1.893, 14.697], [-1.967, -0.379, 14.697], [-3.57, -2.65, 14.697], [-7.36, 6.437, 14.697], [-8.234, 0.379, 14.697], [-1.093, 5.68, 14.697], [-2.696, 3.408, 14.697], [-4.299, 1.136, 14.697], [-5.902, -1.136, 14.697], [-10.566, 1.893, 14.697], [-3.425, 7.194, 14.697], [-5.028, 4.922, 14.697], [-6.631, 2.65, 14.697], [-6.995, 4.544, 12.77], [-5.538, -3.029, 12.77], [-7.141, -5.301, 12.77], [0.0, 0.0, 12.77], [-3.789, 9.087, 12.77], [-5.392, 6.815, 12.77], [-6.267, 0.757, 12.77], [-7.87, -1.514, 12.77], [-0.729, 3.786, 12.77], [-2.332, 1.514, 12.77], [-3.935, -0.757, 12.77], [-8.598, 2.272, 12.77], [-1.457, 7.573, 12.77], [-3.06, 5.301, 12.77], [-4.664, 3.029, 12.77], [-5.028, 4.922, 10.863], [-3.57, -2.65, 10.863], [-7.36, 6.437, 10.863], [-8.963, 4.165, 10.863], [-1.822, 9.466, 10.863], [-3.425, 7.194, 10.863], [-4.299, 1.136, 10.863], [-5.902, -1.136, 10.863], [-7.505, -3.408, 10.863], [-0.364, 1.893, 10.863], [-1.967, -0.379, 10.863], [-6.631, 2.65, 10.863], [-8.234, 0.379, 10.863], [-1.093, 5.68, 10.863], [-2.696, 3.408, 10.863], [-3.06, 5.301, 8.966], [-3.789, 9.087, 8.966], [-5.392, 6.815, 8.966], [-6.995, 4.544, 8.966], [-8.598, 2.272, 8.966], [-1.457, 7.573, 8.966], [-2.332, 1.514, 8.966], [-3.935, -0.757, 8.966], [-5.538, -3.029, 8.966], [-7.141, -5.301, 8.966], [0.0, 0.0, 8.966], [-4.664, 3.029, 8.966], [-6.267, 0.757, 8.966], [-7.87, -1.514, 8.966], [-0.729, 3.786, 8.966], [-1.093, 5.68, 7.07], [-1.822, 9.466, 7.07], [-3.425, 7.194, 7.07], [-5.028, 4.922, 7.07], [-6.631, 2.65, 7.07], [-8.234, 0.379, 7.07], [-0.364, 1.893, 7.07], [-1.967, -0.379, 7.07], [-3.57, -2.65, 7.07], [-7.36, 6.437, 7.07], [-8.963, 4.165, 7.07], [-2.696, 3.408, 7.07], [-4.299, 1.136, 7.07], [-5.902, -1.136, 7.07], [-7.505, -3.408, 7.07]]}}], "notes_on_the_results": {"notes": ["in the first cell, the atoms of the sheet's lowest plane lie from 1.52 to 2.28 Å over the contact's top plane, and the barriers are means over places that differ by up to 0.38 eV", "in the second cell, the atoms of the sheet's lowest plane lie from 1.65 to 2.34 Å over the contact's top plane, and the barriers are means over places that differ by up to 0.47 eV", "a negative electron barrier means that there is none, and its size is overstated, by up to 0.79 eV, since in the slab's own method, which has no spin–orbit coupling, that band begins to fill so much later", "a bond in the sheet has changed by over 10%, so the barriers only say where the free sheet's edges would lie"]}, "run_times": ["starting structure from the learned potential PET-MAD, 2 runs (110 to 125 atoms): 130 to 159 s each on 16 vCPUs (AMD EPYC).", "r²SCAN+rVV10 relaxation in our DFT code, 2 runs (110 to 125 atoms): 1,298 to 5,548 s each on 60 vCPUs (AMD EPYC, Intel Xeon).", "r²SCAN+rVV10 single point in our DFT code, 2 runs (110 to 125 atoms): 435 to 438 s each on 60 vCPUs (Intel Xeon).", "r²SCAN+rVV10 single points on the whole and its two parts in our DFT code, 2 runs (110 to 125 atoms): 215 to 369 s each on 60 vCPUs (Intel Xeon).", "HSE06 run on the free sheet of Bi₂Te₃ for its spin–orbit shifts, without the coupling, started from r²SCAN, in our DFT code (5 atoms): 61 s on 16 vCPUs (Intel Xeon).", "HSE06 run on the free sheet of Bi₂Te₃ for its spin–orbit shifts, with the coupling, started from r²SCAN, in our DFT code (5 atoms): 1,877 s on 16 vCPUs (Intel Xeon)."]}